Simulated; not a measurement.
{"material": "amorphous SiO₂/largely crystalline HfO₂ with an oxide layer of 50% Ga and 50% Lu", "family": "dipole layers between amorphous silica and largely crystalline hafnia", "design": {"dopant": "Ga", "codopant": "Lu", "share": 50}, "added_cations_1e14_per_cm2": {"Ga": 3.63, "Lu": 3.63}, "method": "Learned potentials made this structure. NEP89 quenched the two films, and PET-MAD relaxed them, and then, with every mass set to 25 u, melted the middle of the stack at 5000 K, held it at 3200 K for 4.5 ps, cooled it to 1400 K in 9 ps and then to 100 K, and relaxed it. r²SCAN at 500 eV (PAW, Γ point, dipole correction) then relaxed it for up to 12 steps, towards 0.12 eV/Å. Atoms tagged 0 stayed where the potentials put them, and those tagged 2 moved as one body. The undoped stacks' and crystalline oxides' values were calculated beforehand in the DFT code, with the same PAW files. A threshold shift is the vacuum step of a blank, which is the same stack with a layer of HfO₂, less this stack's.", "check_against_measurements": "This method missed its check: for six elements, differences between mean shifts were 0.32 V off, where 0.25 was allowed and predicting no change gives 0.44. That supports a large change's direction, and not its size. The other quantities are unchecked. No measured shift was compared for Ga. No measured shift was compared for Lu.", "limits": "There is no silicon channel, gate metal or fixed charge, and the layer was put at the interface by hand. The potentials have no explicit long-range electrostatics. PET-MAD's energies favour large dipoles more than r²SCAN's do, so it probably exaggerates differences between layers. The slab's free faces can set its gap. The melt's height is fixed by an assumed volume for each oxide, which the added thickness mostly repeats.", "note": "This is one small glass. Its step scatters from glass to glass by 0.6 to 1.2 V, depending on the layer, so only the mean of many is a prediction. A state's shares are as the DFT code divides it among the atoms, and another division would give other shares.", "zero_of_the_shifts": "The blank only adds HfO₂ to HfO₂, which should shift nothing, yet its vacuum step lies 0.26 ± 0.05 V from that of the stack with no layer, for an unknown cause. So the zero of these shifts is unsure by about that much, and those from the blank were mostly more negative than the measured ones.", "threshold_shift_of_all_cells_V": {"mean": 0.022, "standard_error": 0.071, "cells": 127, "mean_from_the_stack_with_no_layer": 0.288}, "r2SCAN": {"vacuum_step_hafnia_less_silica_eV": -1.771, "slab_gap_eV": 4.247, "highest_filled_state_shares": {"Si": 0.01, "O": 0.95, "Hf": 0.02, "Ga": 0.01, "Lu": 0.01}, "lowest_empty_state_shares": {"Si": 0.0, "O": 0.4, "Hf": 0.59, "Ga": 0.01, "Lu": 0.0}, "threshold_shift_V": -0.008, "largest_force_left_eV_per_angstrom": 0.075, "dopants": {"Ga": {"effective_coordination_number": 4.16, "oxygen_bond_angstrom": 1.867, "share_of_its_oxygens_on_Si": 0.29, "share_of_its_oxygens_on_Hf": 0.64}, "Lu": {"effective_coordination_number": 5.53, "oxygen_bond_angstrom": 2.218, "share_of_its_oxygens_on_Si": 0.5, "share_of_its_oxygens_on_Hf": 0.55}}, "Si_O_Si_bridges": 41, "oxygens_on_one_Si": 14, "O_O_bonds": 0}, "structure_from_the_learned_potentials": {"cell_angstrom": [10.5, 10.5, 29.0], "elements": "Si O O Si O O O O O O O O O O Si O O O O Si O Si O Si O O O Si O O Si O Si Si O O O O O Si O O Si Si Si Si Si O O O O O O Si Si O O O Si Si Si Si O O O O O O Si Si O O O O O Hf O O Hf Hf O O O Hf Hf O Hf O Hf O O Hf O O O O O O O O O O Hf Hf O Hf O Hf Hf Hf O O Hf O O O O O O O O Hf O O O O O O Hf O O Hf O Hf Hf O Hf O Hf Hf Hf O O O Ga O Lu O Ga Ga O O O Lu Ga O O O Lu O O O Lu O", "tags": "01100000110010110111111101010010011001101110101111100110110000110000011012222112121222122211122222122121112111112111221112112121122211112221212211111111111111111111", "positions_angstrom": [[5.218, 5.362, 8.098], [1.198, 6.063, 11.617], [8.207, 3.763, 9.466], [4.324, 3.213, 6.209], [1.137, 1.319, 6.025], [6.629, 0.207, 6.228], [0.399, 10.289, 8.179], [4.559, 6.758, 7.539], [2.703, 4.469, 10.111], [4.24, 3.298, 15.958], [2.836, 3.386, 5.568], [2.194, 7.564, 6.755], [0.752, 8.158, 10.081], [7.838, 1.337, 8.345], [1.748, 3.288, 9.489], [9.513, 6.077, 10.151], [4.456, 1.588, 6.338], [8.968, 9.402, 9.684], [6.346, 7.148, 11.945], [8.972, 5.249, 15.684], [5.556, 5.778, 9.647], [4.465, 9.71, 9.524], [3.908, 0.09, 10.78], [6.094, 5.996, 16.246], [0.028, 6.51, 5.607], [8.161, 1.354, 10.833], [10.154, 7.907, 7.76], [0.048, 7.012, 11.026], [5.563, 3.87, 5.333], [4.366, 4.037, 7.632], [2.922, 1.244, 11.581], [4.326, 9.26, 6.387], [7.028, 4.199, 6.035], [9.482, 4.738, 9.214], [10.142, 0.081, 11.654], [3.38, 8.829, 8.751], [7.637, 2.713, 6.243], [5.358, 8.495, 10.147], [4.048, 2.002, 12.399], [1.472, 2.885, 6.304], [3.824, 6.488, 11.403], [7.46, 9.705, 11.837], [6.803, 8.483, 12.777], [0.607, 7.782, 6.437], [2.665, 5.33, 11.529], [0.201, 0.11, 6.558], [8.721, 10.324, 10.983], [7.356, 5.285, 15.484], [9.654, 5.809, 14.299], [7.75, 8.061, 13.991], [5.586, 9.335, 13.469], [1.792, 2.91, 7.895], [9.182, 0.542, 6.247], [5.244, 6.954, 10.751], [7.512, 2.299, 9.624], [9.522, 5.233, 7.656], [6.025, 2.395, 10.166], [2.081, 1.968, 10.382], [10.381, 8.952, 8.992], [7.81, 1.194, 6.743], [5.103, 0.162, 6.78], [3.623, 8.076, 7.326], [0.231, 3.815, 9.683], [9.402, 6.118, 17.017], [5.194, 0.178, 8.387], [0.514, 9.245, 5.723], [6.644, 5.122, 7.33], [0.252, 3.848, 5.831], [9.777, 5.136, 6.069], [0.229, 0.835, 12.967], [2.592, 4.483, 12.889], [8.309, 4.967, 5.347], [0.316, 4.383, 20.101], [5.54, 8.346, 21.842], [5.541, 5.627, 21.658], [2.043, 6.881, 23.239], [2.042, 5.628, 21.658], [7.567, 1.463, 19.149], [9.11, 0.216, 19.492], [5.538, 1.626, 23.231], [9.066, 3.708, 18.183], [3.788, 0.333, 23.596], [3.716, 9.985, 19.72], [7.289, 9.464, 22.128], [0.29, 4.219, 22.145], [2.037, 3.101, 21.849], [3.0, 4.921, 16.387], [7.287, 2.773, 23.665], [9.037, 1.626, 23.233], [9.04, 3.104, 21.852], [10.243, 8.356, 15.585], [6.971, 3.115, 18.194], [7.055, 2.583, 16.301], [7.289, 8.028, 23.661], [2.033, 0.378, 21.644], [9.044, 5.632, 21.664], [9.037, 0.379, 21.645], [2.042, 8.348, 21.841], [9.052, 9.439, 17.902], [0.288, 2.773, 23.667], [5.538, 0.375, 21.643], [1.456, 5.917, 15.666], [3.79, 4.216, 22.138], [1.77, 0.143, 19.278], [6.053, 5.091, 17.676], [5.705, 5.747, 19.615], [3.792, 8.03, 23.66], [1.965, 5.407, 19.508], [5.667, 9.543, 15.485], [9.172, 5.389, 19.33], [7.267, 9.653, 20.023], [3.874, 4.814, 19.964], [5.541, 6.88, 23.24], [2.18, 1.293, 17.608], [0.348, 6.657, 18.975], [1.874, 4.118, 17.973], [7.287, 0.331, 23.6], [3.793, 5.584, 23.612], [7.23, 4.302, 19.985], [0.17, 1.512, 19.133], [6.71, 2.159, 13.67], [3.791, 9.464, 22.124], [5.123, 7.513, 19.036], [7.556, 10.358, 15.613], [7.291, 5.585, 23.618], [1.759, 9.02, 17.97], [9.041, 8.351, 21.85], [0.254, 9.604, 20.072], [0.311, 2.699, 17.388], [5.54, 3.1, 21.846], [0.298, 5.585, 23.621], [2.037, 1.626, 23.232], [5.21, 2.255, 18.737], [5.652, 0.515, 19.463], [3.773, 8.532, 17.948], [7.642, 6.707, 19.424], [0.292, 9.466, 22.126], [0.285, 0.331, 23.601], [9.043, 6.883, 23.246], [0.748, 7.277, 17.065], [7.29, 4.218, 22.143], [5.565, 9.85, 17.804], [3.788, 2.774, 23.661], [0.295, 8.029, 23.66], [5.633, 2.397, 15.13], [9.931, 0.128, 14.197], [5.908, 1.241, 11.925], [3.925, 8.717, 16.059], [9.509, 7.64, 13.975], [9.334, 9.953, 16.052], [1.72, 3.062, 15.642], [6.434, 7.584, 16.423], [9.838, 7.796, 12.218], [7.222, 8.366, 18.265], [3.127, 1.802, 16.146], [1.838, 0.692, 12.691], [4.591, 0.83, 15.433], [10.304, 2.41, 13.222], [8.597, 1.896, 14.811], [4.62, 5.867, 15.653], [9.637, 3.75, 15.66], [9.84, 1.214, 16.547], [0.806, 4.186, 13.975], [2.764, 6.578, 17.845]]}, "structure_after_r2SCAN": {"cell_angstrom": [10.5, 10.5, 29.0], "elements": "Si O O Si O O O O O O O O O O Si O O O O Si O Si O Si O O O Si O O Si O Si Si O O O O O Si O O Si Si Si Si Si O O O O O O Si Si O O O Si Si Si Si O O O O O O Si Si O O O O O Hf O O Hf Hf O O O Hf Hf O Hf O Hf O O Hf O O O O O O O O O O Hf Hf O Hf O Hf Hf Hf O O Hf O O O O O O O O Hf O O O O O O Hf O O Hf O Hf Hf O Hf O Hf Hf Hf O O O Ga O Lu O Ga Ga O O O Lu Ga O O O Lu O O O Lu O", "tags": "01100000110010110111111101010010011001101110101111100110110000110000011012222112121222122211122222122121112111112111221112112121122211112221212211111111111111111111", "positions_angstrom": [[5.218, 5.362, 8.098], [1.275, 6.067, 11.604], [8.235, 3.757, 9.469], [4.324, 3.213, 6.209], [1.137, 1.319, 6.025], [6.629, 0.207, 6.228], [0.399, 10.289, 8.179], [4.559, 6.758, 7.539], [2.736, 4.553, 10.002], [4.534, 3.124, 15.853], [2.836, 3.386, 5.568], [2.194, 7.564, 6.755], [0.787, 8.152, 10.048], [7.838, 1.337, 8.345], [1.796, 3.315, 9.473], [9.571, 6.052, 10.142], [4.456, 1.588, 6.338], [8.953, 9.376, 9.632], [6.469, 7.108, 11.844], [9.237, 5.11, 15.56], [5.592, 5.755, 9.632], [4.498, 9.69, 9.498], [3.979, 0.072, 10.755], [6.391, 5.781, 16.111], [0.028, 6.51, 5.607], [8.23, 1.342, 10.808], [10.154, 7.907, 7.76], [0.111, 6.99, 10.987], [5.563, 3.87, 5.333], [4.366, 4.037, 7.632], [3.055, 1.238, 11.552], [4.326, 9.26, 6.387], [7.028, 4.199, 6.035], [9.515, 4.718, 9.207], [10.285, 0.08, 11.477], [3.38, 8.829, 8.751], [7.637, 2.713, 6.243], [5.429, 8.493, 10.092], [4.174, 1.94, 12.429], [1.472, 2.885, 6.304], [3.876, 6.56, 11.342], [7.619, 9.666, 11.812], [6.94, 8.424, 12.678], [0.607, 7.782, 6.437], [2.754, 5.371, 11.441], [0.201, 0.11, 6.558], [8.812, 10.327, 10.918], [7.632, 5.085, 15.315], [9.874, 5.713, 14.173], [7.833, 7.971, 13.936], [5.73, 9.298, 13.339], [1.792, 2.91, 7.895], [9.182, 0.542, 6.247], [5.316, 6.959, 10.7], [7.543, 2.296, 9.625], [9.522, 5.233, 7.656], [6.064, 2.36, 10.185], [2.209, 2.042, 10.406], [10.381, 8.952, 8.992], [7.81, 1.194, 6.743], [5.103, 0.162, 6.78], [3.623, 8.076, 7.326], [0.263, 3.792, 9.691], [9.65, 5.986, 16.89], [5.194, 0.178, 8.387], [0.514, 9.245, 5.723], [6.644, 5.122, 7.33], [0.252, 3.848, 5.831], [9.777, 5.136, 6.069], [0.397, 0.734, 12.829], [2.775, 4.462, 12.756], [8.309, 4.967, 5.347], [0.715, 4.172, 19.944], [5.946, 8.111, 21.68], [5.947, 5.392, 21.495], [2.449, 6.646, 23.077], [2.448, 5.393, 21.495], [7.958, 1.204, 18.936], [9.506, -0.014, 19.341], [5.944, 1.391, 23.069], [9.437, 3.514, 18.058], [4.194, 0.098, 23.433], [4.089, 9.775, 19.531], [7.695, 9.229, 21.966], [0.696, 3.984, 21.983], [2.443, 2.866, 21.687], [3.288, 4.753, 16.197], [7.693, 2.538, 23.503], [9.443, 1.391, 23.071], [9.446, 2.869, 21.69], [10.497, 8.202, 15.436], [7.339, 2.892, 18.093], [7.371, 2.435, 16.192], [7.695, 7.793, 23.499], [2.439, 0.142, 21.482], [9.45, 5.397, 21.502], [9.443, 0.144, 21.482], [2.448, 8.113, 21.679], [9.461, 9.206, 17.748], [0.694, 2.538, 23.504], [5.944, 0.14, 21.481], [1.702, 5.764, 15.541], [4.196, 3.981, 21.976], [2.148, -0.063, 19.078], [6.387, 4.877, 17.534], [6.072, 5.538, 19.463], [4.198, 7.794, 23.498], [2.356, 5.188, 19.33], [6.001, 9.358, 15.361], [9.556, 5.184, 19.194], [7.667, 9.416, 19.867], [4.255, 4.586, 19.814], [5.947, 6.645, 23.078], [2.473, 1.102, 17.402], [0.714, 6.434, 18.802], [2.243, 3.908, 17.807], [7.693, 0.096, 23.438], [4.199, 5.35, 23.45], [7.608, 4.076, 19.841], [0.532, 1.299, 18.976], [6.959, 2.012, 13.586], [4.197, 9.229, 21.962], [5.488, 7.296, 18.908], [7.858, 10.227, 15.534], [7.697, 5.35, 23.456], [2.124, 8.822, 17.785], [9.447, 8.116, 21.688], [0.664, 9.39, 19.91], [0.656, 2.514, 17.246], [5.946, 2.865, 21.684], [0.704, 5.35, 23.459], [2.443, 1.391, 23.07], [5.592, 2.03, 18.64], [6.041, 0.27, 19.296], [4.142, 8.296, 17.789], [8.009, 6.486, 19.315], [0.698, 9.231, 21.964], [0.691, 0.096, 23.439], [9.449, 6.648, 23.084], [1.038, 7.139, 16.912], [7.696, 3.983, 21.981], [5.953, 9.612, 17.643], [4.194, 2.539, 23.499], [0.701, 7.794, 23.498], [5.931, 2.227, 15.07], [10.122, -0.024, 14.032], [6.014, 1.131, 11.916], [4.278, 8.498, 15.91], [9.616, 7.539, 13.9], [9.644, 9.823, 15.907], [2.016, 2.912, 15.449], [6.746, 7.355, 16.319], [9.877, 7.787, 12.155], [7.62, 8.119, 18.111], [3.411, 1.638, 15.946], [1.992, 0.57, 12.602], [4.908, 0.649, 15.35], [10.494, 2.304, 13.116], [8.858, 1.777, 14.691], [4.926, 5.662, 15.501], [9.93, 3.628, 15.533], [10.159, 1.065, 16.394], [1.013, 4.107, 13.844], [3.116, 6.373, 17.686]]}, "run_times": ["melt and quench of 2 cells with the learned potential PET-MAD, 64 runs (164 atoms): 2,019 to 6,539 s each on 4 vCPUs (AMD EPYC, Intel Xeon).", "r²SCAN relaxation, 128 runs (164 atoms): 152 to 1,283 s each on 16 vCPUs (AMD EPYC, Intel Xeon).", "HSE06 single point, 3 runs (164 atoms): 629 to 732 s each on 16 vCPUs (AMD EPYC)."]}